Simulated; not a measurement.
{"formula": "CsMgH3", "space_group": "R-3m", "property": "point defect", "of": {"defect": "Sr on Cs's site", "site": ["Cs", "6c", 0, 0, 0.2132]}, "method": {"name": "HSE06 supercell at one k-point, with the atoms held where r²SCAN left them after a search in PBEsol, and corrected for its size", "program": "VASP 6.6.1, with our DFT code for the band gap and the permittivities, and pydefect 0.10.1 for the correction"}, "notes": ["Charges from +1 to −1 were calculated, in a supercell of 60 atoms whose images lie 10.3 Å apart. There, at one mean-value k-point, away from Γ, VASP relaxed twelve defect structures with PBEsol, and then, with r²SCAN, the best at each charge that the defect held. A relaxation stops, often at its first step in the second functional, once it is predicted to gain under 4 meV more in the first or 8 meV in the second, and that gain is counted. One that runs out of steps may have up to 50 meV left. The size correction (after Kumagai and Oba) uses a static permittivity of 7.9. Of two sites it is on the one that is lowest at a charge of +1, by 0.11 eV in PBEsol. Its other charges were started only there, and on another site its levels may differ.", "Only the nearest neighbours are listed, so longer bonds may be left out.", "The remaining notes are on the crystal's structure and ground state.", "The measured crystal that matches it was made under high pressure, and may be only metastable at normal pressure.", "The gap in r²SCAN is typically 20 to 30% too narrow, by our tests."], "caution": "Some of these results are doubtful; see the notes after them.", "values": {"host_band_gap_eV": 3.67, "stable_charges": [1, 0], "further_charges_may_be_stable": true, "transition_levels": [{"charges": "+1/0", "above_valence_band_eV": 3.59, "below_conduction_band_eV": 0.09, "kind": "shallow donor"}]}, "structure": {"cell": {"a": 6.232, "c": 22.249}, "sites": [["Cs", "3a", 0, 0, 0], ["Cs", "6c", 0, 0, 0.2132], ["Mg", "3b", 0, 0, 0.5], ["Mg", "6c", 0, 0, 0.3791], ["H", "9e", 0.5, 0, 0], ["H", "18h", 0.1362, 0.8638, 0.5591]], "relaxed_in": "r²SCAN", "starting_structure": "a measured one, of the deuterated compound, from the Crystallography Open Database"}, "ground_state": {"method": "r²SCAN", "program": "our DFT code", "energy_above_hull_meV_per_atom": 0, "magnetic_order": "none"}, "notes_on_the_results": {"notes": ["VASP then ran HSE06 on three of the defect's structures and on the perfect cell, with the atoms held. Those are the states that were stable in r²SCAN or might become so, and the hybrid hasn't tested any other charge. The valence-band top is the perfect cell's highest level, moved by r²SCAN's step from its k-point to the true top, and the gap of 3.7 eV is HSE06's by our DFT code.", "As the Fermi level rises through the gap, the defect's charge goes from +1 to 0. (+1/0) is shallow: no deeper state of its electron was found, and a hydrogen-like model with a calculated band mass of 0.4 free-electron masses binds it by roughly 0.087 eV. No negative state was found to be stable in the gap (but no starting structure put a second electron into the first one's distortion).", "Counting from the valence-band top, the study from r²SCAN's energies, in the same gap, has (+1/0) at 3.53 eV. That study's energy at a charge of 0 isn't plain r²SCAN's, whose self-interaction tends to spread a carrier. The trapped electron's energy is taken from its orbital, as calculated in the same structure without that carrier. Not all of that study's levels are settled.", "At a charge of +1, it has 12 H at 2.73 to 3.36 Å and 4 Mg at 3.40 to 3.72 Å, where Cs had 12 H at 3.15 to 3.22 Å and 4 Mg at 3.69 to 3.74 Å, and lies 0.3 Å off the site.", "At a charge of −1 the extra electrons spread widely from each of the search's usual starting structures that settled in PBEsol, whose conduction band lies too low. So four distorted starting structures were relaxed again at a k-point where that band lies 0.33 eV higher. The lowest structure that kept those electrons localised was relaxed in r²SCAN at the usual k-point, and kept them there too.", "These further numbers aren't settled. Another state at a charge of 0 isn't counted, since a carrier has a wide orbital, which in so small a cell gains too much by exchange with itself. If it is counted, then by HSE06's own states, at +1 and 0, (+1/0) lies 0.22 eV inside the conduction band. The energy of so spread an electron depends on the cell. At its one k-point, the perfect crystal's lowest empty level lies 0.84 eV above the conduction-band bottom, and the electron gains up to 0.13 eV by exchange with itself.", "A shallow level's depth isn't the hybrid's own, since the model takes its mass and permittivity from the study in r²SCAN. HSE06 often makes so wide a gap too narrow, by a few tenths of an eV or, in the widest, by over 2 eV, so levels may lie further from one edge or both than is given, and one just inside the true gap may be missed.", "Another form of this crystal is 3 meV per atom lower, so this one may be unstable to a distortion that this supercell can't hold."], "on_the_method": {"known_error": "Twenty donors' levels were 0.13 eV from measured ones on average, but the eight deeper than 0.1 eV were 0.3 off and the worst 1.2."}}, "run_times": {"this_property": ["Our DFT code, r²SCAN single point (15 atoms, 49 k-points): 6 s on 4 vCPUs (Intel Xeon).", "Our DFT code, HSE06 single point with band energies (15 atoms, 25 k-points, bands at 2 k-points): 21 s on 16 vCPUs (AMD EPYC).", "Our DFT code, r²SCAN single point with band energies (15 atoms, 108 k-points, bands at 4 k-points): 10 s on 4 vCPUs (Intel Xeon).", "Our DFT code, r²SCAN DFPT Γ-point phonons, permittivity and Born charges with their ground state (15 atoms, 49 k-points, further k-points of its own for the field's response): 17 s on 16 vCPUs (AMD EPYC).", "pydefect, finite-size charge corrections, 16 runs: 2 to 4 s each on 4 vCPUs, summing to 43 s.", "Its runs, timed or not, include those on the perfect crystal, and the semilocal search for the defect's structures."]}}